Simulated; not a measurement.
{"material": "P4₁2₁2 SiO₂(101) on monolayer ZrS₂", "what": "A dielectric film's permittivity, and the inverse capacitance of its ideal interface, calculated in r²SCAN+rVV10", "check_against_measurements": "The interface capacitance from this method failed its check against measurements, so it is only an ideal, abrupt interface's and shouldn't be taken for a real device's. On six measured capacitors it did worse than guessing, being about 60 m²/F too low for two of amorphous Al₂O₃, for which sapphire stood in, and from 7 too low to 9 too high for the others. The permittivities were far better than guessing, but also missed the bars that were set beforehand: the static one through a few crystals with soft modes, and the electronic one narrowly.", "cell": {"method": "Both lattices are from r²SCAN+rVV10 in VASP, and the channel is strained to fit the film. This is the pair's smallest fit, whose faces needn't be those that would grow. The learned potential PET-MAD, with D3's dispersion, relaxed 32 placings and chose the endings and how the two lie, on a thicker channel that was then cut to one layer. r²SCAN+rVV10 in our DFT code then relaxed the stack to 0.01 eV/Å, within any symmetry that it nearly had, and with the channel's furthest plane of atoms held where that potential left it. The DFT runs have no spin. It wasn't searched for unstable modes, and nothing tests whether the two would react.", "film": {"bulk_lattice_lengths_A": [4.954, 4.954, 6.855], "atoms": 144, "thickness_between_outer_atoms_A": 22.8, "plane_at_the_interface_before_relaxing": "2 O"}, "channel": {"bulk_lattice_lengths_A": [3.678, 3.678, 5.856], "atoms": 21, "thickness_between_outer_atoms_A": 3.6, "plane_at_the_interface_before_relaxing": "7 S", "strain_in_the_plane": "+1.8% and +0.4%"}, "shortest_distance_across": "1.99 Å, from the channel's Zr to the film's O"}, "warnings": ["The film meets the channel with a bare cut of its crystal, whose atoms lack neighbours. A real, passivated face may lie further off, and each Å of vacuum adds 11.3 m²/F."], "definitions": "The permittivity is along the film's normal. For a film of thickness t, 1/C per area is t/(ε ε₀) plus this one interface's inverse capacitance, and a capacitor's other interface adds its own. t counts from where the film would begin if all its atoms had the density of its middle, and each Å by which that plane is moved into the film adds 11.29/ε m²/F. A negative value only means that the film acts thinner than t. The added oxide thickness is the same quantity in Å of SiO₂. The channel's quantum capacitance is left out, and is a further term in series, which can be far larger. Here t counts from 0.86 Å above the channel's highest atom. Our DFT code's own output counts t from the input's dielectric_boundary, midway between the two sides, so it prints another value.", "with_relaxed_ions": {"method": "r²SCAN+rVV10, on 4×4 k-points with 0.026 eV of Fermi–Dirac smearing. A charged sheet over the film draws in 3×10¹² electrons per cm², and the values come from a straight line through the potential's change in the film. The ions relax in its field, at 0 K, with the film free along its normal and in shear but clamped in its plane. Constant forces cancel those that the first relaxation left.", "program": "Our DFT code (PAW, 500 eV)", "known_error": "The permittivity was a median of 4% from measurements at room temperature, on 39 crystals, but four of the five measured above 30 came out 18 to 110% too high. The inverse capacitance failed its check, and in trials on about 40 stacks a thicker film, a tighter relaxation or an electrode's finer k-mesh moved it by up to 0.8 m²/F, but for one that then fell into another structure.", "warnings": ["Some of these results are doubtful; see the notes after them."], "errors_from_the_lines_bend_and_any_leak_alone": {"permittivity": 0.09, "inverse_capacitance_m2_per_F": 0.7}, "static_permittivity": 4.08, "inverse_interface_capacitance_m2_per_F": 0.6, "added_oxide_thickness_A": 0.2, "notes_on_the_results": {"warnings": ["The gate stack's results may be inaccurate because the permittivity varies by 2.2% near the middle of the film. Use a thicker film of one material."]}}, "with_frozen_ions": {"method": "r²SCAN+rVV10, on 4×4 k-points with 0.026 eV of Fermi–Dirac smearing. A charged sheet over the film draws in 3×10¹² electrons per cm², and the values come from a straight line through the potential's change in the film. The ions are frozen.", "program": "Our DFT code (PAW, 500 eV)", "known_error": "The permittivity was 5% too high on average, against 36 measured crystals. This inverse capacitance wasn't compared with measurements. A k-mesh twice as fine moved it by up to 0.3 m²/F on ten electrodes. VASP repeated it within 0.5 on five of the six stacks that had a value in both codes.", "warnings": ["Some of these results are doubtful; see the notes after them."], "errors_from_the_lines_bend_and_any_leak_alone": {"permittivity": 0.02, "inverse_capacitance_m2_per_F": 0.6}, "electronic_permittivity": 2.26, "inverse_interface_capacitance_m2_per_F": 3.1, "added_oxide_thickness_A": 1.1, "notes_on_the_results": {"warnings": ["The gate stack's results may be inaccurate because the permittivity varies by 1.0% near the middle of the film. Use a thicker film of one material."]}}, "bulk_crystal": {"method": "The dielectric response of the film's bulk crystal in r²SCAN+rVV10, along the film's normal, at 0 K and in a fixed cell", "program": "our DFT code", "known_error": "Against measurements, the electronic value was 5% too high on average (41 crystals). The static one was a median of 5% off (43), but up to 60% too high where a mode is soft, and over three times too high in rutile.", "pressure_at_this_lattice_GPa": -0.6, "static_permittivity": 4.01, "electronic_permittivity": 2.25}, "structure": {"about": "As relaxed above. The first 144 atoms are the film's.", "cell_in_the_plane_A": [[4.954, 8.458], [-4.954, 8.458]], "symbols": "O Si O O Si O O Si O O Si O O Si O O Si O O Si O O Si O O Si O O Si O O Si O O Si O O Si O O Si O O Si O O Si O O Si O O Si O O Si O O Si O O Si O O Si O O Si O O Si O O Si O O Si O O Si O O Si O O Si O O Si O O Si O O Si O O Si O O Si O O Si O O Si O O Si O O Si O O Si O O Si O O Si O O Si O O Si O O Si O O Si O O Si O O Si O O Si O S Zr S S Zr S S Zr S S Zr S S Zr S S Zr S S Zr S", "positions_A": "-0.42 10.90 33.47; -0.34 12.03 32.43; -0.70 13.64 32.82; 1.15 3.78 31.69; 1.61 8.34 32.51; 0.24 16.15 32.39; 2.73 7.36 33.04; -0.99 15.07 32.24; -1.31 11.74 31.09; -2.87 9.68 31.87; -2.80 11.16 31.07; -1.41 15.12 30.68; 1.70 2.26 29.60; -1.40 14.93 29.08; 3.00 7.85 28.43; 0.07 6.06 28.69; 1.04 2.21 28.14; -0.38 9.83 28.23; -2.85 9.89 27.19; -1.54 8.98 27.50; -2.40 13.74 28.66; 0.74 3.71 27.60; 1.16 5.24 27.84; 3.88 8.52 26.03; 1.34 5.93 26.38; -0.49 9.02 24.73; -0.45 10.62 24.94; -3.98 8.40 24.46; 1.67 5.26 24.94; 0.28 13.07 24.29; 2.77 4.09 25.16; -0.93 12.01 24.29; 3.47 8.64 23.43; 2.32 6.33 23.93; 2.07 7.83 23.39; -1.44 11.77 22.78; 1.52 7.81 21.89; -1.05 11.57 21.24; -1.43 12.93 20.46; 0.54 2.42 20.85; 1.06 7.57 20.37; -0.43 15.37 20.41; 2.04 6.51 19.65; 3.53 5.86 19.67; -1.88 10.33 20.62; -3.64 8.69 19.51; -3.30 10.23 19.87; -0.95 14.04 18.15; 1.76 2.62 18.50; -1.06 14.83 16.74; 3.48 7.89 17.07; 0.43 6.65 16.04; 1.03 2.61 17.06; -0.46 10.87 16.58; -2.96 10.36 15.96; -1.45 9.79 15.90; 2.82 5.62 15.79; 0.76 4.13 16.60; 1.24 5.32 15.63; -1.00 9.55 14.37; 0.91 4.90 14.12; -0.62 9.12 12.87; -0.53 10.45 11.94; -4.15 8.63 13.17; 1.21 4.70 12.55; -0.27 13.01 11.65; -2.59 12.04 12.38; -1.28 11.78 11.48; 3.31 7.73 13.04; 1.64 6.08 11.86; 2.02 7.64 12.06; -3.70 9.10 10.67; -0.32 2.39 33.47; -0.32 3.54 32.44; -0.70 5.14 32.87; 1.14 12.25 31.72; -3.31 8.37 32.54; 0.22 7.66 32.37; -2.22 7.38 33.10; -1.03 6.57 32.29; 3.63 11.71 31.13; 2.02 9.69 31.91; 2.13 11.16 31.11; -1.51 6.59 30.75; 1.68 10.72 29.63; -1.44 6.40 29.15; -1.96 7.77 28.49; 0.09 14.62 28.54; 0.99 10.68 28.19; -0.37 1.44 28.16; 2.07 9.98 27.20; 3.39 9.08 27.46; -2.44 5.21 28.70; 0.62 12.16 27.67; 1.16 13.67 27.81; -0.99 8.35 26.11; 1.48 14.23 26.32; 4.48 9.05 24.63; 4.67 10.65 24.62; 1.00 8.54 24.36; 1.70 13.59 24.85; 0.30 4.71 24.29; 2.78 12.40 24.89; -0.83 3.60 24.06; -1.50 8.60 23.54; 2.30 14.70 23.84; -2.90 7.78 23.44; -1.18 3.54 22.48; -3.48 7.88 21.95; -0.89 3.14 20.95; -0.92 4.43 19.98; 0.51 11.19 21.10; -3.85 7.40 20.47; -0.45 6.99 20.33; -2.92 6.16 20.02; -1.38 5.92 19.57; 2.95 10.56 20.42; 1.05 8.99 19.60; 1.42 10.53 19.93; -1.29 6.09 17.97; 1.19 11.41 18.59; -1.09 6.84 16.56; -1.39 8.41 16.73; 0.34 14.83 15.96; 1.07 11.19 16.99; -0.39 1.86 17.27; 2.02 9.96 16.55; 3.52 9.38 16.47; -2.06 6.18 15.44; 1.57 12.51 16.24; 1.48 13.85 15.36; 4.03 9.38 14.95; 1.16 13.48 13.83; 4.22 9.01 13.42; 3.72 10.31 12.58; 0.81 8.39 12.83; 1.17 13.48 12.21; -0.10 4.12 11.82; 2.28 12.39 11.75; -1.30 3.10 11.59; -1.74 8.14 12.26; -3.60 6.52 11.66; -3.30 8.09 11.89; 2.39 8.35 10.67; 0.76 3.11 6.75; 1.99 5.05 7.74; -1.97 11.56 9.42; -1.81 9.56 6.41; 0.03 10.99 7.50; 0.18 9.03 9.07; 4.73 8.50 7.08; -3.57 9.57 8.73; -2.64 7.29 8.92; -2.24 5.69 6.00; -0.77 7.47 7.27; -0.12 5.53 8.98; -0.92 12.96 6.20; 0.57 14.62 7.48; 1.30 12.66 8.91; 2.18 10.42 6.52; -1.48 3.89 7.54; -1.03 2.26 9.58; 1.62 7.10 6.44; 2.62 8.53 8.70; 3.63 6.26 9.21"}, "run_times": ["structure search with the learned potential PET-MAD and D3 (186 atoms): 644 s on 16 vCPUs (AMD EPYC).", "r²SCAN+rVV10 relaxation of the stack in our DFT code (165 atoms): 1,063 s on 32 vCPUs (AMD EPYC).", "r²SCAN+rVV10 gating of the stack with frozen ions in our DFT code (165 atoms): 426 s on 32 vCPUs (AMD EPYC).", "r²SCAN+rVV10 gating of the stack with relaxed ions in our DFT code (165 atoms): 1,028 s on 60 vCPUs (AMD EPYC).", "r²SCAN+rVV10 dielectric response of the bulk crystal in our DFT code (12 atoms): 39 s on 16 vCPUs (AMD EPYC)."]}